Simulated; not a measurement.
{"formula": "Ge4Se3S", "space_group": "P-1", "property": "core-level shift in X-ray photoemission", "of": {"line": "Se 3d", "reference": "2H-NbSe₂, in space group 194"}, "method": {"name": "r²SCAN without spin–orbit coupling, with a core electron taken out of one atom in a supercell of 64 atoms, and the valence electrons relaxed (ΔSCF). Our own script subtracts the reference crystal's result", "program": "VASP 6.6.1, with our DFT code and pydefect 0.10.1 for a charged supercell's images", "known_error": "In our tests on 31 lines of mostly covalent crystals with a gap and no oxygen or halogen, it missed the measured shifts by 0.3 eV on average, usually too high, and by about 0.9 in diamond, AlN and ZnS, while in ionic oxides most shifts were about 1 eV too high."}, "notes": ["The hole leaves the supercell charged. The screening part includes a correction of +0.15 eV for its periodic images, with the electrons' permittivity of 11.8 to 12.9 that our DFT code gives in r²SCAN.", "Counted from the valence band's top, as the known error's measurements of such crystals are too, a shift tells as much of that top as of the atom's charge. Counted from the Fermi level, as most spectra are, the line would lie higher by up to that top's real distance from the conduction band. The top is r²SCAN's, whose error differs between kinds of state, so a small shift between two crystals with unlike tops may be the functional's.", "The sites of Se are numbered as the structure lists them, and a value without a site is the mean over its atoms.", "A positive shift is a higher binding energy than the reference's. The initial-state part is from the level's depth in the ground state, and the screening part is positive where the hole is screened less well than in the reference. Satellites, vibrations and surfaces are left out.", "The level's depth is from the crystal's own cell, and the screening part from two runs of the supercell with the same settings, with the hole and without. There the hole's atom is a species of its own, and the others may have softer PAW files.", "The reference was calculated at its measured structure.", "The remaining notes are on the crystal's structure and ground state.", "The gap in r²SCAN+rVV10 is typically 20 to 30% too narrow, by our tests."], "structure": {"cell": {"a": 5.877, "b": 5.877, "c": 11.481, "alpha": 101.78, "beta": 102.24, "gamma": 100.62}, "sites": [["Ge", "2i", 0.1279, 0.2457, 0.1247], ["Ge", "2i", 0.2415, 0.6162, 0.6207], ["Ge", "2i", 0.244, 0.8698, 0.3799], ["Ge", "2i", 0.3624, 0.255, 0.8678], ["Se", "2i", 0.2074, 0.6968, 0.1511], ["Se", "2i", 0.2975, 0.8065, 0.8499], ["Se", "2i", 0.3034, 0.2988, 0.3547], ["S", "2i", 0.1889, 0.2113, 0.6501]], "relaxed_in": "r²SCAN+rVV10", "starting_structure": "an ordered model of a disordered alloy, made by putting other elements into a structure from the Materials Project or the Crystallography Open Database and relaxing it with the learned potential PET-OMat"}, "values": {"binding_energy_from_the_valence_band_top_eV": 53.77, "binding_energy_shift_eV": 0.67, "initial_state_part_eV": 0.42, "screening_part_eV": 0.24, "binding_energy_from_the_valence_band_top_by_site_eV": {"Se1": 53.78, "Se2": 53.76, "Se3": 53.75}, "binding_energy_shift_by_site_eV": {"Se1": 0.68, "Se2": 0.66, "Se3": 0.65}, "initial_state_part_by_site_eV": {"Se1": 0.43, "Se2": 0.41, "Se3": 0.42}, "screening_part_by_site_eV": {"Se1": 0.25, "Se2": 0.25, "Se3": 0.23}, "counted_from": "the valence band's top", "reference_counted_from": "the Fermi level"}, "ground_state": {"method": "r²SCAN+rVV10", "program": "our DFT code", "energy_above_hull_meV_per_atom": 31, "magnetic_order": "none"}, "run_times": {"this_property": ["Our DFT code, r²SCAN DFPT permittivity and Born charges with their ground state (16 atoms, 108 k-points, 256-point k-mesh for the density and further k-points of its own for the field's response): 8.9 min on 16 vCPUs (AMD EPYC).", "pydefect, image-charge correction: 2 s on 4 vCPUs (AMD EPYC).", "Its runs, timed or not, include those on its reference."]}}